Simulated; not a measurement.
{"property": "formation energy and charge levels of a defect in a 2D semiconductor or insulator", "host": "monolayer WS₂ (2H) under 4% biaxial tension", "formula": "WS2", "defect": "Mn on a site of W", "symbol": "Mn_W", "series": ["Atoms on a site of W, in monolayer WS₂ under 4% biaxial tension, with what is put in changing", "Mn_W in monolayer WS₂, with the biaxial strain changing"], "method": "Plane-wave PAW DFT in our DFT code, on a free-standing monolayer that repeats only in its plane, with no symmetry and no vibrations. r²SCAN+rVV10 made 88 rough relaxations in a cell of 48 sites at one k-point, from different sites, remade bonds, random moves and net spins, and from the lowest neutral shapes among 120 relaxations in a learned potential. The search had no starts from the learned potential PET-MAD. In 3,051 other cases its starts gave a neutral form over 0.1 eV (4% of a typical gap) below the other first starts' in 1.0%, and such a form of another defect in 2.4%. That test covered only neutral states. r²SCAN+rVV10 relaxed the lowest few at each charge in the main cell of 108 sites at Γ, and HSE06, which has no dispersion here, relaxed the lowest few of those, and each charge's shape at the next. r²SCAN+rVV10 also tried HSE06's lowest. rev-vdW-DF2 relaxed only r²SCAN+rVV10's lowest, or failing that HSE06's. Each of these three functionals has its own lattice, which is strained and held. Forces were brought under 0.025 eV/Å. The charges from −2 to +2 were tried. The screened hybrid is a single point on HSE06's structure. It is r²SCAN with a share of exact exchange that follows the sheet's calculated screening, from 6% at short range to 100% at long range. Spin–orbit coupling is only in the values that name it, which are single points with any moment along the normal. Each listed charge's lowest state in the main cell was tested by our DFT code's search for lower electronic states. A charged cell is corrected to a lone defect by our own form of the dielectric-slab correction (after Komsa and others, Phys. Rev. X 4, 031044), with r²SCAN+rVV10's static polarisabilities and the far atoms' potentials.", "lab_check_and_known_error": "This kind missed its lab check for levels, sites and ionisation energies, and passed it for the type of doping. The levels were measured by tunnelling in Mo and W dichalcogenides on substrates, while these sheets are free, and are themselves uncertain by 0.1 to 0.35 eV. With spin–orbit shifts added, HSE06's one-electron levels missed 21 measured depths by 0.30 eV on average (14% of the gap, against a mark of 10%), mostly by being shallower, and ordered 87% of clearly different pairs rightly. Its charge transition levels missed 12 by 0.29 eV (15%), the screened hybrid's by 0.27 (14%), and both ordered only 55% rightly. HSE06 had the measured type of doping in 24 of 26 cases, and the site, shape or spin in 10 of 14, some of them measured on thicker crystals, and two hosts' ionisation energies missed by 3% on average. Before doubtful measurements were set aside those were 25 of 29, 10 of 15 and, for three hosts, 6%. No formation energy was checked against a measurement. In r²SCAN+rVV10, and mostly in Mo and W dichalcogenides, a cell about twice as large moved formation energies and levels by 0.02 eV on average (under 1% of the mean energy or gap), though a shallow carrier's can move by 0.2. In that functional VASP repeated 49 formation energies to 0.02 eV on average (0.7% of their mean size), and 99 levels to under 0.01 eV (0.3% of the gap). In 59 cases from across this kind, a search with three times the starts found an HSE06 state that was over 0.1 eV lower (4% of a typical gap) at 10 of 195 charges, by up to 0.85 eV, though at none in a Mo or W dichalcogenide.", "definitions": "A defect counts as named while its guests stay near their sites and no other atom leaves its own by most of a bond. Other defects of the same atoms, such as swaps, weren't searched in full. Charge transition levels are thermodynamic, between the lowest shapes and spins found at each charge, and include the weakly screened energy of charging a sheet in vacuum. Of the band gaps, only the screened hybrid's and G₀W₀'s have that energy too, so a level just beyond another method's edge (a negative depth) can be inside a free sheet's gap. The screened hybrid's depths can be a few tenths of an eV too large, as its gap is mostly wider than G₀W₀'s and lacks spin–orbit coupling. A substrate or a dielectric would narrow the gap, and make donors and acceptors shallower. A carrier spreads over the cell if its mean weight on the outer half of the atoms is over 60% of that on all. A charge that is only such a carrier isn't counted, and a method that doesn't hold a charge has no value for its levels. A defect that is positive at mid-gap acts as a donor, and one that is negative as an acceptor, while a neutral one may still be a deep trap. There two charges are given where a level lies within 0.1 eV, and a neutral defect's spread carrier counts as given up. The screening length is 2π times the in-plane polarisability. One-electron levels are Kohn–Sham eigenvalues above that method's valence band, aligned by the far atoms with no charge correction. They're among the ten bands on either side of the last filled one, less those that spread over the cell. Without spin or spin–orbit coupling each holds two electrons. HSE06's solid reservoirs have r²SCAN+rVV10's cells, which are scaled to its own minimum unless they hold layers, chains or molecules. In a limit that is rich in one of the host's elements, the monolayer sets the other's, and no further compound is considered. A method in which the monolayer is unstable against its elements has no such limits. Heights count from the bent sheet, and nearest atoms are in Å from the defect's middle, with z along the normal. Moments are Hirshfeld's. A small v is a vacancy.", "notes": ["The functionals differ over magnetic metals, and HSE06 suits them least, so formation energies from metallic Mn are less sure, though the levels don't rest on that. In HSE06, r²SCAN+rVV10 and rev-vdW-DF2 that metal has 4.0, 2.8 and 0.5 μB, and a cohesion of 2.3, 3.3 and 4.0 eV an atom.", "Mn_W(+1) has another spin within 0.05 eV in HSE06, so its spin is undecided.", "Mn_W(+1) has opposed moments in HSE06, which favours them, so it may be a broken-symmetry stand-in for the true spin state. Its largest moment is 3.2 μB there, and 2.3 in r²SCAN+rVV10.", "Mn_W(+1) ended with other moments in rev-vdW-DF2 than it started with.", "Mn_W(0) has opposed moments in HSE06, which favours them, so it may be a broken-symmetry stand-in for the true spin state. Its largest moment is 3.5 μB there, and 3.1 in r²SCAN+rVV10.", "Mn_W(0) ended with other moments in rev-vdW-DF2 than it started with.", "Mn_W(-1) has opposed moments in HSE06, which favours them, so it may be a broken-symmetry stand-in for the true spin state. Its largest moment is 3.5 μB there, and 3.1 in r²SCAN+rVV10.", "Mn_W(-1) ended with other moments in rev-vdW-DF2 than it started with.", "At the charge +2, r²SCAN+rVV10 didn't hold a further hole at the defect.", "In HSE06 the level to the charge -2 lies well inside the conduction band, and isn't listed."], "host_values": {"lattice_constants_Å": {"HSE06": [3.285], "r²SCAN+rVV10": [3.297], "rev-vdW-DF2": [3.3]}, "bonds_in_HSE06_Å": {"W–S": [2.43]}, "band_gap_eV": {"HSE06": 1.38, "screened hybrid": 1.91, "r²SCAN+rVV10": 1.02, "rev-vdW-DF2": 1.01, "r²SCAN+rVV10 with spin–orbit coupling": 0.99}, "valence_band_from_the_vacuum_eV": {"HSE06": -5.89, "screened hybrid": -6.17, "r²SCAN+rVV10": -5.69, "rev-vdW-DF2": -5.74, "r²SCAN+rVV10 with spin–orbit coupling": -5.67}, "static_screening_length_in_r²SCAN+rVV10_Å": 41.2, "formation_energy_eV_per_formula_unit": {"HSE06": -2.58, "r²SCAN+rVV10": -2.39, "rev-vdW-DF2": -2.34}}, "formation_energy_when_neutral_eV": {"from α-Mn and bcc W": {"HSE06": 2.28, "r²SCAN+rVV10": 1.84, "rev-vdW-DF2": 1.92}, "on the two limits": "They are lower bounds, since a guest's own compounds with the host's elements may form first, which can raise them by several eV.", "W-rich, with Mn from α-Mn": {"HSE06": 2.28, "r²SCAN+rVV10": 1.84, "rev-vdW-DF2": 1.92}, "S-rich, with Mn from α-Mn": {"HSE06": -0.31, "r²SCAN+rVV10": -0.56, "rev-vdW-DF2": -0.42}}, "charge_with_the_Fermi_level_at_mid_gap": {"HSE06": "0", "screened hybrid": "0", "r²SCAN+rVV10": "0", "rev-vdW-DF2": "0"}, "charges_stable_within_the_gap": {"HSE06": [0, -1], "screened hybrid": [1, 0, -1]}, "charge_transition_levels": [{"transition": "(+1/0)", "from_the_vacuum_eV": {"HSE06": -6.05, "screened hybrid": -5.89, "r²SCAN+rVV10": -5.76, "rev-vdW-DF2": -5.57, "r²SCAN+rVV10 with spin–orbit coupling": -5.75}, "above_the_valence_band_eV": {"HSE06": -0.16, "screened hybrid": 0.28, "r²SCAN+rVV10": -0.07, "rev-vdW-DF2": 0.17, "r²SCAN+rVV10 with spin–orbit coupling": -0.08}, "below_the_conduction_band_eV": {"HSE06": 1.54, "screened hybrid": 1.63, "r²SCAN+rVV10": 1.08, "rev-vdW-DF2": 0.84, "r²SCAN+rVV10 with spin–orbit coupling": 1.06}}, {"transition": "(0/-1)", "from_the_vacuum_eV": {"HSE06": -4.8, "screened hybrid": -4.81, "r²SCAN+rVV10": -4.81, "rev-vdW-DF2": -4.56, "r²SCAN+rVV10 with spin–orbit coupling": -4.81}, "above_the_valence_band_eV": {"HSE06": 1.09, "screened hybrid": 1.36, "r²SCAN+rVV10": 0.88, "rev-vdW-DF2": 1.17, "r²SCAN+rVV10 with spin–orbit coupling": 0.86}, "below_the_conduction_band_eV": {"HSE06": 0.29, "screened hybrid": 0.55, "r²SCAN+rVV10": 0.14, "rev-vdW-DF2": -0.17, "r²SCAN+rVV10 with spin–orbit coupling": 0.12}}], "agreement_of_the_methods": "HSE06, r²SCAN+rVV10 and rev-vdW-DF2 agree on the sign of the formation energy from the elements, and span 0.44 eV, or 19% of the largest. HSE06, screened hybrid, r²SCAN+rVV10 and rev-vdW-DF2 agree on its charge at mid-gap. From the vacuum, the 4 functionals' (+1/0) levels span 0.48 eV, or 35% of HSE06's gap. From the vacuum, the 4 functionals' (0/-1) levels span 0.25 eV, or 18% of HSE06's gap.", "states": [{"charge": 1, "method": "HSE06", "net_spin_μB": 0, "structure": "One Mn lies on a site of W, with 6 S at 2.40 Å and 6 W at 3.35 Å.", "largest_moments_μB": ["Mn 3.17", "W -0.32", "W -0.32", "W -0.32", "W -0.32", "W -0.32", "W -0.32"], "Bader_charges_e": ["Mn +1.17"], "one_electron_levels_in_the_gap_eV": {"HSE06": ["0.78 (×4): up, empty, 52% on S, 32% on W, 15% on Mn", "0.98: up, empty, 68% on W, 28% on S"], "r²SCAN+rVV10 with spin–orbit coupling": ["0.35: empty", "0.48: empty", "0.51: empty", "0.65 (×2): empty"]}, "charge_correction_eV": 0.72, "nearest_atoms": ["Mn 0.00 0.00 0.00", "S 0.00 1.90 -1.47", "S -1.64 -0.95 1.47", "S -1.64 -0.95 -1.47", "S 0.00 1.90 1.47", "S 1.64 -0.95 1.47", "S 1.64 -0.95 -1.47", "W -1.66 2.90 0.00", "W 1.68 -2.89 0.00", "W 3.35 -0.01 0.00", "W 1.66 2.90 0.00", "W -3.35 -0.01 0.00", "W -1.68 -2.89 0.00"], "next_states_found": [{"higher_by_eV": {"HSE06": 0.03}, "net_spin_μB": 2, "structure": "One Mn lies 0.22 Å sideways from a site of W, with 6 S at 2.39 (×4) and 2.72 (×2) Å and 6 W at 3.19 (×2), 3.35 (×2) and 3.54 (×2) Å. Its moments are opposed (a broken-symmetry state), so this isn't a true gap between multiplets."}, {"higher_by_eV": {"HSE06": 0.28}, "net_spin_μB": 2, "structure": "One Mn lies 0.15 Å sideways from a site of W, with 6 S at 2.36 (×2) and 2.43 (×4) Å and 6 W at 3.24 (×2), 3.34 (×2) and 3.50 (×2) Å. Its moments are opposed (a broken-symmetry state), so this isn't a true gap between multiplets."}]}, {"charge": 0, "method": "HSE06", "net_spin_μB": 1, "structure": "One Mn lies 0.20 Å sideways from a site of W, with 6 S at 2.38 (×4) and 2.68 (×2) Å and 6 W at 3.19 (×2), 3.35 (×2) and 3.52 (×2) Å.", "largest_moments_μB": ["Mn 3.53", "W -0.40", "W -0.40", "W -0.31", "W -0.31", "W -0.28", "W -0.28"], "Bader_charges_e": ["Mn +1.22"], "one_electron_levels_in_the_gap_eV": {"HSE06": ["0.98 (×2): up, empty, 60% on W, 34% on S, 6% on Mn", "1.19: up, empty, 63% on S, 32% on Mn, 5% on W", "1.23: up, empty, 72% on W, 26% on S", "0.05: down, filled, 58% on W, 38% on S"], "r²SCAN+rVV10 with spin–orbit coupling": ["0.01: filled", "0.05: filled", "0.53: empty", "0.66: empty", "0.77: empty", "0.95: empty"]}, "nearest_atoms": ["Mn 0.00 0.00 0.00", "S 1.52 -1.06 1.50", "S -0.16 1.85 1.50", "S -0.16 1.85 -1.49", "S 1.52 -1.06 -1.49", "S -1.91 -1.10 1.52", "S -1.91 -1.11 -1.52", "W 1.49 2.82 0.00", "W 3.19 -0.12 0.00", "W -1.82 2.81 0.00", "W 1.53 -2.98 0.00", "W -3.52 -0.15 0.00", "W -1.89 -2.97 0.00"], "next_states_found": [{"higher_by_eV": {"HSE06": 0.18}, "net_spin_μB": 3, "structure": "One Mn lies 0.28 Å sideways from a site of W, with 6 S at 2.36 (×2), 2.39 (×2), 2.72 and 2.74 Å and 5 W at 3.12, 3.17, 3.29, 3.45 and 3.54 Å. Its moments are opposed (a broken-symmetry state), so this isn't a true gap between multiplets."}, {"higher_by_eV": {"HSE06": 0.33}, "net_spin_μB": 1, "structure": "One Mn lies 0.10 Å sideways from a site of W, with 6 S at 2.38 (×2) and 2.40 (×4) Å and 6 W at 3.28 (×2), 3.33 (×2) and 3.43 (×2) Å. Its moments are opposed (a broken-symmetry state), so this isn't a true gap between multiplets."}]}, {"charge": -1, "method": "HSE06", "net_spin_μB": 2, "structure": "One Mn lies 0.26 Å sideways from a site of W, with 6 S at 2.38 (×4) and 2.70 (×2) Å and 6 W at 3.14, 3.16, 3.33, 3.39, 3.53 and 3.59 Å.", "largest_moments_μB": ["Mn 3.54", "W -0.45", "W -0.32", "W -0.27", "W -0.13", "S -0.09", "S -0.09"], "Bader_charges_e": ["Mn +1.24"], "one_electron_levels_in_the_gap_eV": {"HSE06": ["0.46: up, filled, 62% on W, 34% on S", "1.16: up, empty, 59% on W, 33% on S, 8% on Mn", "1.24: up, empty, 68% on W, 29% on S", "0.31: down, filled, 58% on W, 35% on S, 7% on Mn"], "r²SCAN+rVV10 with spin–orbit coupling": ["0.18: filled", "0.27: filled", "0.45: filled", "0.81: empty", "0.84: empty"]}, "charge_correction_eV": 0.73, "nearest_atoms": ["Mn 0.00 0.00 0.00", "S 1.70 -0.72 1.48", "S 1.70 -0.72 -1.48", "S -1.68 -0.76 1.51", "S -1.68 -0.76 -1.51", "S 0.05 2.24 -1.50", "S 0.05 2.24 1.51", "W -1.68 -2.66 0.00", "W 1.75 -2.63 0.00", "W -3.32 0.21 0.00", "W -1.56 3.17 0.00", "W 3.38 0.29 0.00", "W 1.73 3.14 0.00"], "next_states_found": [{"higher_by_eV": {"HSE06": 0.14}, "net_spin_μB": 4, "structure": "One Mn lies 0.30 Å sideways from a site of W, with 6 S at 2.38 (×4) and 2.75 (×2) Å and 6 W at 3.12 (×2), 3.38, 3.40 and 3.60 (×2) Å."}, {"higher_by_eV": {"HSE06": 0.3}, "net_spin_μB": 2, "structure": "One Mn lies 0.10 Å sideways from a site of W, with 6 S at 2.38 Å and 6 W at 3.25 (×2), 3.38 (×2) and 3.42 (×2) Å. Its moments are opposed (a broken-symmetry state), so this isn't a true gap between multiplets."}]}], "lowest_neutral_shapes_of_the_search": [{"method": "r²SCAN+rVV10, roughly, in the small cell", "above_the_lowest_eV": 0.0, "net_spin_μB": 1, "structure": "One Mn lies 0.21 Å sideways from a site of W, with 6 S at 2.36 (×4), 2.64 and 2.67 Å and 6 W at 3.16 (×2), 3.33 (×2) and 3.51 (×2) Å."}, {"method": "r²SCAN+rVV10, roughly, in the small cell", "above_the_lowest_eV": 0.03, "net_spin_μB": 1, "structure": "One Mn lies 0.11 Å sideways from a site of W, with 6 S at 2.35 (×2) and 2.38 (×4) Å and 6 W at 3.25 (×2), 3.31 (×2) and 3.43 (×2) Å."}, {"method": "r²SCAN+rVV10, roughly, in the small cell", "above_the_lowest_eV": 1.32, "net_spin_μB": 3, "structure": "One Mn lies 0.55 Å sideways from a site of W, with 6 S at 2.32 (×4), 2.46 and 2.61 Å and 4 W at 2.92 (×2), 3.41 and 3.44 Å. Of the host's atoms, these have drawn together: S–S from 3.04 to 2.13 Å."}], "run_times": ["r²SCAN+rVV10 single point in our DFT code (48 atoms): 14 s on 4 vCPUs (AMD EPYC).", "r²SCAN+rVV10 rough relaxations of the search, up to eight in turn, in our DFT code, 18 runs (48 atoms): 52 to 1,202 s each on 4 vCPUs (AMD EPYC 9755).", "relaxations with a learned potential, and not DFT (48 atoms): 2 s on one shared H100.", "r²SCAN+rVV10 single point in our DFT code, 6 runs (108 atoms): 31 to 128 s each on 16 vCPUs (AMD EPYC, AMD EPYC 9755, Intel Xeon, Intel Xeon 6975P-C).", "r²SCAN+rVV10 relaxation in our DFT code, 16 runs (108 atoms): 127 to 257 s each on 16 vCPUs (AMD EPYC 9755, Intel Xeon 6975P-C).", "HSE06 single point in our DFT code (108 atoms): 100 s on 16 vCPUs (AMD EPYC).", "HSE06 relaxation in our DFT code, 16 runs (108 atoms): 14 to 42 s each on one H100.", "HSE06 search for a lower electronic state in our DFT code, 5 runs (108 atoms): 36 to 49 s each on one H100.", "r²SCAN+rVV10 search for a lower electronic state in our DFT code, 6 runs (108 atoms): 274 to 534 s each on 16 vCPUs (AMD EPYC 9755, Intel Xeon 6975P-C).", "screened hybrid single point in our DFT code (108 atoms): 735 s on 16 vCPUs (AMD EPYC).", "screened hybrid single point with a search for a lower electronic state in our DFT code, 4 runs (108 atoms): 71 to 90 s each on one H100.", "rev-vdW-DF2 single point in our DFT code (108 atoms): 43 s on 16 vCPUs (Intel Xeon).", "rev-vdW-DF2 relaxation with a search for a lower electronic state in our DFT code, 4 runs (108 atoms): 246 to 406 s each on 16 vCPUs (AMD EPYC 9755).", "r²SCAN+rVV10 spin–orbit single point in our DFT code (108 atoms): 14 s on one H100.", "r²SCAN+rVV10 spin–orbit single point with a search for a lower electronic state in our DFT code, 4 runs (108 atoms): 27 to 34 s each on one H100."]}